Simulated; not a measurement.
{"formula": "TaVRh2", "space_group": "P4/mmm", "property": "Bader charges", "method": {"name": "r²SCAN, with Bader's analysis of the density", "program": "our DFT code", "known_error": "In our tests on over 100 crystals, our DFT code's and VASP's mean charges of an element differed by 0.01 e in the median, and by about 0.3 e at most, in perchlorates, where our DFT code's match a calculation with all the electrons."}, "notes": ["A Bader charge is not an oxidation state: in a salt it's usually smaller, and in an alloy it also counts how the atoms share the space.", "Our own script averages the atoms' charges, and gives any maximum of the density on a bond between two like atoms of a non-metal or metalloid to those atoms.", "Electrons between the atoms, as in an electride, count as an atom's unless the density has a maximum there.", "The values leave out spin–orbit coupling.", "The remaining notes are on the crystal's structure and ground state.", "r²SCAN can give a metal moments that are too large, or that the real one lacks, and can choose the wrong order."], "caution": "The crystal's structure or ground state is in some doubt; see the notes after the results.", "structure": {"cell": {"a": 3.985, "c": 3.711}, "sites": [["Ta", "1a", 0, 0, 0], ["V", "1c", 0.5, 0.5, 0], ["Rh", "2e", 0, 0.5, 0.5]], "relaxed_in": "r²SCAN", "starting_structure": "a calculated one from the Alexandria database"}, "values": {"mean_charges_e": {"Ta": 1.21, "V": 1.02, "Rh": -1.11}, "mean_basin_volumes_Å3": {"Ta": 13.5, "V": 10.2, "Rh": 17.6}}, "ground_state": {"method": "r²SCAN", "program": "our DFT code", "energy_above_hull_meV_per_atom": 32, "magnetic_order": "antiferromagnetic"}, "notes_on_the_results": {"notes": ["The remaining notes are on the crystal's structure and ground state.", "In its magnetic order, a distortion strains the crystal by up to 0.8%, which is averaged out in the structure that is given."]}, "run_times": {"this_property": ["Our DFT code, r²SCAN single point with Bader charges (8 atoms, 800 k-points, spin-polarised): 18 s on 16 vCPUs (AMD EPYC)."]}}